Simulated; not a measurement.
{"series": "The resistivity of foreign atoms on the Al site 4d of Al3Hf", "what_changes": "the foreign element", "about": "These values are gathered from the members' own records, and the series may have further members that aren't given here. A pair of members is compared in the methods that have both. The methods disagree on it if two put it in opposite orders, each by more than any stated margin, and it's otherwise too close to tell if one is within that margin. Signs are counted likewise. A percentage is null where the mean size is within the margin. Agreement between methods doesn't show that they're right.", "quantities": [{"quantity": "the added resistivity in the dilute limit, in µΩ·cm per at.%, as a mean over directions", "methods_and_checks": ["The cold residual resistivity of a lone relaxed defect, by plane-wave PAW DFT, with no spin–orbit coupling. This method passed its lab check on elemental metals. The main method differed from the measured residual resistivities of 67 solutes and vacancies, in 12 elemental metals, by 30% on average, where our limit for passing is 35%. The 6 vacancies were off by a factor of 1.6 on average (5 too high), and the 12 solutes in cobalt by a factor of 1.6 on average (11 too low). The worst was a magnetic solute, too low by a factor of 4.9 in r²SCAN, but within a quarter in three other functionals. The main method differed from 6 less certain values, among them Ru's only two, by a factor of 2.3 on average. We found no measurement for Rh, Ir or a compound."], "members": [{"member": "C in a hole 2.4 Å from a vacancy on the Al site 4d", "r²SCAN": 26.4, "PBEsol": 25.9, "RPBE": 26.1, "LAK": 26.0}, {"member": "N in a hole 2.4 Å from a vacancy on the Al site 4d", "r²SCAN": 25.9, "PBEsol": 25.6, "RPBE": 26.0, "LAK": 25.8}, {"member": "O bound to a vacancy on the Al site 4d", "note": "Another form lies within 0.04 eV, and may be the real one.", "r²SCAN": 43.2, "PBEsol": 42.5, "RPBE": 43.1, "LAK": 43.2}, {"member": "Cl", "r²SCAN": 17.1, "PBEsol": 16.3, "RPBE": 17.5, "LAK": 18.0}], "agreement": {"margin": 0.1, "all methods": {"on_each_member's_sign": {"agree": 4, "disagree": 0}, "on_each_pair's_order": {"agree": 5, "disagree": 0, "too_close_to_tell": 1}}, "PBEsol against r²SCAN": {"on_each_member's_sign": {"agree": 4, "disagree": 0}, "on_each_pair's_order": {"agree": 6, "disagree": 0}, "mean_difference": -0.575, "mean_absolute_difference_as_percent_of_the_mean_size": 2.0, "mean_absolute_difference_in_changes_between_members_as_percent_of_their_mean_size": 2.2}, "RPBE against r²SCAN": {"on_each_member's_sign": {"agree": 4, "disagree": 0}, "on_each_pair's_order": {"agree": 5, "disagree": 0, "too_close_to_tell": 1}, "mean_difference": 0.025, "mean_absolute_difference_as_percent_of_the_mean_size": 0.8, "mean_absolute_difference_in_changes_between_members_as_percent_of_their_mean_size": 2.9}, "LAK against r²SCAN": {"on_each_member's_sign": {"agree": 4, "disagree": 0}, "on_each_pair's_order": {"agree": 6, "disagree": 0}, "mean_difference": 0.1, "mean_absolute_difference_as_percent_of_the_mean_size": 1.2, "mean_absolute_difference_in_changes_between_members_as_percent_of_their_mean_size": 5.1}}}]}